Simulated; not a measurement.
{"formula": "KHgF3", "space_group": "Pm-3m", "property": "large polarons", "method": {"name": "r²SCAN, by Fröhlich's model and Feynman's solution of it, from the band masses, the Born charges and the vibrations at Γ", "program": "dft", "known_error": "In our tests on six simple semiconductors and halides, the electrons' coupling lay within 20% of the value that follows from measurements in five (listed by Devreese, arXiv:cond-mat/0004497) and was half of it in CuCl (whose measured phonon we took from memory), and holes, edges of d or f bands and compounds of Pb, Bi or Po weren't tested."}, "notes": ["Spin–orbit coupling is left out. Where an edge is made of the levels of Hg, other than s levels, it can change that carrier's mass severalfold, and the other values change with the mass.", "Masses are in electron masses, at the polar phonons' energy from each band edge, and α is the Fröhlich coupling. The model leaves out short-range forces, which can trap a carrier whatever its α.", "The remaining notes are on the crystal's structure and ground state.", "A real form can lie above another if it is made at high pressure or temperature. DFT can also misrank two forms, as r²SCAN puts rutile above anatase, and hcp Co above bcc.", "With spin–orbit coupling a gap in r²SCAN is usually too narrow, so it needn't be nearer the real one than the gap without."], "caution": "Some of these results are doubtful; see the notes after them.", "values": {"electron_frohlich_coupling": null, "electron_polaron_binding_meV": null, "electron_polaron_mass_m_e": null, "hole_frohlich_coupling": null, "hole_polaron_binding_meV": null, "hole_polaron_mass_m_e": null, "mean_longitudinal_polar_phonon_meV": null}, "structure": {"cell": {"a": 4.518}, "sites": [["K", "1a", 0, 0, 0], ["Hg", "1b", 0.5, 0.5, 0.5], ["F", "3c", 0, 0.5, 0.5]], "relaxed_in": "r²SCAN", "starting_structure": "a calculated one from the Materials Project"}, "ground_state": {"method": "r²SCAN", "program": "dft", "energy_above_hull_meV_per_atom": 57, "magnetic_order": "none"}, "notes_on_the_results": {"notes": ["A vibration at Γ is imaginary, at 72i cm⁻¹, so the crystal would distort. That vibration's kinetic energy is 51% K and 49% F.", "ε∞ is 2.67. What follows is for the undistorted crystal, and leaves out any vibration that stays imaginary with the long wave's own field. By the others, 1/ε∞ − 1/ε₀, as a mean over directions, is 0.492, which is over 1/ε∞, as it can be only in an unstable crystal. The longitudinal polar modes that screen most lie between 9 and 58 meV. One mean stands for them only roughly. Of all this, only ε∞ counts as a value.", "Electrons, at Γ: the conductivity mass is 0.38, and α uses ⟨√m⟩² = 0.38. Summed over the polar modes, α is 8.44, and with a mean phonon of 19 meV the length √(ħ/2mω) is 22.8 Å. The polaron is bound by 202 meV, and its mass is 16. The polaron's binding and mass are unsure, since so strongly coupled a carrier may well trap itself and hop, which a large polaron's model doesn't describe. None of these numbers for the electrons counts as a value, since the crystal would distort.", "Holes, at R: the conductivity mass is 0.84, and α uses ⟨√m⟩² = 1.4, over 2 bands. Summed over the polar modes, α is 16.17, and with a mean phonon of 19 meV the length √(ħ/2mω) is 11.9 Å. The polaron is bound by 590 meV, and its mass is 1700. With the band's anisotropy, the coupling is taken to add to the polaron's mass as α = 18.58 would in a round band. The bands' mixing, which is left out, would make the polaron heavier. By direction and band, the masses run from about 0.41 to 18 or more, so one mass stands for them only roughly. The polaron's binding and mass are unsure, since so strongly coupled a carrier may well trap itself and hop, which a large polaron's model doesn't describe. None of these numbers for the holes counts as a value, since the crystal would distort, and since in r²SCAN another valley at M, or a flat stretch of the band, lies within 0.05 eV of their edge, and the model leaves that out.", "With so narrow a calculated gap, ε∞ and a light band's mass can be far off, and the polarons' values with them.", "The remaining notes are on the crystal's structure and ground state.", "The crystal lies 57 meV per atom above another structure of this formula, one from Alexandria in space group Pmma.", "At its size, the gap in r²SCAN is typically 20 to 40% too narrow, by our tests, and can be under half the real one."]}, "run_times": {"this_property": ["r²SCAN DFPT Γ-point phonons, permittivity and Born charges with their ground state (5 atoms, 5×5×5 k-mesh, further k-points of its own for the field's response): 21 s on 4 vCPUs (Intel Xeon).", "r²SCAN single point with band energies, 3 runs (5 atoms, 5×5×5 k-mesh): from 5 s (bands at 18 k-points) to 6 s (bands at 49 k-points) on 4 vCPUs (Intel Xeon), summing to 17 s.", "Together these used 2.5 vCPU-minutes."]}}